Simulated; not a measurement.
{"formula": "Fe2TaGe", "space_group": "Fm-3m", "property": "orbital make-up of the electronic states", "method": {"name": "r²SCAN, with Löwdin's projections of the states", "program": "our DFT code", "known_error": "In our tests on 61 crystals, our DFT code and VASP agreed within 0.05 eV on a centre and 1 point on a share nine times in ten, but another choice of orbitals often changes a share by 10 to 60% of itself, and typically moves a centre by 0.1 eV, or by 0.3 for an early metal's d and 0.7 for a metal's p."}, "notes": ["Our DFT code projects the states on free atoms' orbitals, made orthogonal by Löwdin's method, and our own script averages over energy, so counts and shares are approximate.", "A shell's centre is the mean energy of the middle 80% of its filled states, over all its element's atoms, and its marks are the means around their 10% and 90% points. Its count includes its share of the bonds, so a formally empty shell has one too.", "Energies are from the Fermi level, and states are counted down to −12 eV, or −17 for Ta 5d, Ge 4s and Ge 4p. A shell may have gaps between its marks, so its centre is a mean and needn't be a level. Weight in a distant band can pull a mark far out, and the centre too.", "Densities of states are of both spins, and are converged to about 5%, except beside narrow peaks and in dips. Those at the Fermi level are averaged over about 0.1 eV, so beside a steep edge they take in its tail.", "The rest of the states lies in shells that aren't named, such as most elements' outer s, or in no orbital, as between the atoms. Most metals' empty p shells aren't projected on, so their neighbours' counts and shares take in part of that weight.", "These states are calculated without spin–orbit coupling, which would split Ta 5d.", "The remaining notes are on the crystal's structure and ground state.", "r²SCAN puts the magnetic metals Cr, Fe and Co too low in energy beside many of their compounds, so one that has been made can seem unstable, most of all where that element is among its competing phases.", "r²SCAN can give a metal moments that are too large, or that the real one lacks, and can choose the wrong order."], "caution": "The crystal's structure or ground state is in some doubt; see the notes after the results.", "structure": {"cell": {"a": 5.929}, "sites": [["Fe", "8c", 0.25, 0.25, 0.25], ["Ta", "4a", 0, 0, 0], ["Ge", "4b", 0.5, 0.5, 0.5]], "relaxed_in": "r²SCAN", "starting_structure": "a calculated one from the Open Quantum Materials Database"}, "values": {"filled_shells": {"Fe 3d": {"electrons_per_atom": 7.0, "centre_eV": -2.22, "lower_mark_eV": -4.3, "upper_mark_eV": -0.8}, "Ta 5d": {"electrons_per_atom": 4.1, "centre_eV": -3.34, "lower_mark_eV": -6.6, "upper_mark_eV": -1.5}, "Ge 4s": {"electrons_per_atom": 1.3, "centre_eV": -10.51, "lower_mark_eV": -11.5, "upper_mark_eV": -6.7}, "Ge 4p": {"electrons_per_atom": 3.1, "centre_eV": -4.85, "lower_mark_eV": -6.8, "upper_mark_eV": -2.2}}, "states_at_the_fermi_level_per_eV_per_atom": 0.26, "mean_states_per_eV_per_atom_in_ranges_from_the_fermi_level": {"−1.5 to 0 eV": 0.94, "−0.3 to 0 eV": 0.28, "0 to 0.3 eV": 0.3, "0 to 1.5 eV": 0.47}, "shares_at_the_fermi_level_percent": {"Fe 3d": 68, "Ta 5d": 12, "Ge 4p": 10, "Ge 4s": 1, "the rest": 9}, "states_at_the_fermi_level_per_eV_per_atom_of_its_element": {"Fe 3d": 0.36, "Ta 5d": 0.13, "Ge 4s": 0.009, "Ge 4p": 0.1}}, "ground_state": {"method": "r²SCAN", "program": "our DFT code", "energy_above_hull_meV_per_atom": 108, "magnetic_order": "antiferromagnetic"}, "notes_on_the_results": {"notes": ["Within 1.5 eV of the Fermi level the density of states, per eV and atom and averaged over about 0.1 eV, is highest (2.08) at −1.30 eV. It stays above half of that from −1.78 to −0.78 eV, which reaches beyond those 1.5 eV. Within 1.5 eV of the Fermi level it is lowest (0.25) at −0.05 eV.", "The remaining notes are on the crystal's structure and ground state.", "In its magnetic order, a distortion strains the crystal by up to 2.7%, which is averaged out in the structure that is given."]}, "run_times": {"this_property": ["Our DFT code, r²SCAN single point with density of states (8 atoms, 486 k-points, 3,072-point k-mesh for the density of states, spin-polarised): 35 s on 16 vCPUs (AMD EPYC)."]}}